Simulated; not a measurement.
{"formula": "BaIrZn2", "space_group": "Cmcm", "property": "Mössbauer parameters", "of": {"nucleus": "193Ir"}, "method": {"name": "r²SCAN", "program": "dft", "known_error": "These runs use's own PAW data, which differ from the ground state's."}, "notes": ["Spin–orbit coupling is left out, which can move the gradients at and beside Ir. In our tests it moved some heavy elements' by next to nothing, and Bi's in Bi₂Se₃ by over half."], "structure": {"cell": {"a": 4.243, "b": 11.573, "c": 7.505}, "sites": [["Ba", "4c", 0, 0.0503, 0.25], ["Ir", "4c", 0, 0.7821, 0.25], ["Zn", "8f", 0, 0.3093, 0.0645]], "relaxed_in": "r²SCAN", "starting_structure": "a calculated one from the Alexandria database"}, "values": {"sites": {"Ir": {"isomer_shift_mm_per_s": 0.9, "quadrupole_splitting_mm_per_s": 3.42, "Vzz_1e21_V_per_m2": 22.1, "asymmetry": 0.17, "Vzz_axis": "along b"}}}, "ground_state": {"method": "r²SCAN", "program": "dft", "energy_above_hull_meV_per_atom": 51, "magnetic_order": "none"}, "notes_on_the_results": {"notes": ["The parameters are for atoms at rest. Velocities are for the γ ray of 73 keV. The splitting has the sign of eQVzz, for the ground level's tabulated quadrupole moment Q of +751 mb (Stone, IAEA, INDC(NDS)-0833, 2021).", "By Löwdin's projections in the DFT code, Ir's d orbitals hold 8.56 electrons, and dxy + dx²−y² − (dxz + dyz)/2 − dz² is −0.03, with z along the axis of Vzz. These counts move charge from anions to cations, so they compare only between sites with like neighbours, and to about 0.03 electron. A positive imbalance makes Vzz more positive, but uneven p orbitals, which aren't counted, often outweigh it.", "The isomer shift is against Ir metal, from the density at the nucleus by a straight line that is fitted to the measured shifts of 7 sites. So few sites make the known error itself unsure, and five of them are complex ions, which we calculated in salts of our own choice."]}, "run_times": {"this_property": ["r²SCAN single point with electric field gradients (8 atoms, 2,240 k-points): 61 s on 4 vCPUs (Intel Xeon).", "r²SCAN single point with electric field gradients on a coarser k-mesh as a check (8 atoms, 1,120 k-points): 40 s on 4 vCPUs (Intel Xeon).", "r²SCAN single point (8 atoms, 540 k-points): 41 s on 4 vCPUs (AMD EPYC).", "Together these used 9.5 vCPU-minutes."]}}